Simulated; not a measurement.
{"formula": "Zr5Sb", "space_group": "C2/m", "property": "optical response and colour of a metal", "method": {"name": "r²SCAN", "program": "dft", "known_error": "In our tests on 21 metals, its reflectance near 633 nm missed the measured one by 4 percentage points in the median, but by 19 to 28 in copper, TiN and AuAl₂, and in an earlier test by 38 in VN."}, "notes": ["The spectrum is that of independent particles, without local fields or spin–orbit coupling. The free electrons' damping isn't calculated, but taken as 0.1 eV. The transitions between bands are smeared by 0.1 eV, and their lifetimes, which would smooth peaks and dips, are left out.", "A reflectance is a flat surface's at normal incidence, and the colour is that of its mirror reflection in daylight. They and ε are means over polarisations. The film is free-standing and has that mean ε, and the sunlight is AM1.5G. The sphere is far smaller than the wavelength, and a value for a range is a mean over photon energy.", "The lowest plasmon is taken as the first energy at which ε₁ rises through zero with an ε₂ under 2, or under 5 if that zero is sharp. The strongest peak of energy loss can lie far higher. Over 8 eV ε₁ often grazes zero, so the plasmon can be many eV wide, and another zero could have counted. Its energy hasn't been tested against measurement."], "structure": {"cell": {"a": 10.484, "b": 4.117, "c": 6.641, "beta": 107.69}, "sites": [["Zr", "2a", 0, 0, 0], ["Zr", "4i", 0.3313, 0, 0.6642], ["Zr", "4i", 0.3344, 0, 0.1642], ["Sb", "2c", 0, 0, 0.5]], "relaxed_in": "r²SCAN", "starting_structure": "a calculated one from the Alexandria database"}, "values": {"unscreened_plasma_energy_of_free_electrons_eV": 3.08, "least_unscreened_plasma_energy_over_polarisations_eV": 2.81, "polarisation_of_plasmon_and_onset": "in the direction in which the crystal conducts best", "lowest_plasmon_eV": 16.74, "interband_onset_eV": null, "reflectance_percent": {"450 nm": 53, "550 nm": 52, "633 nm": 57, "650 nm": 58}, "permittivity_at_633_nm": {"ε1": -3.0, "ε2": 21}, "interband_ε2": {"0.5 eV": 78, "0.75 eV": 59, "1 eV": 49, "1.25 eV": 37, "1.5 eV": 30, "2 eV": 20, "3 eV": 16, "5 eV": 11}, "plasmonic_quality_−ε1/ε2_at_633_nm": 0.15, "colour_CIELAB": {"L*": 78, "a*": 3, "b*": 1, "C*": 3}, "sunlight_absorbed_by_an_opaque_piece_percent": 40, "daylight_through_a_10_nm_film_percent": 24, "width_of_hyperbolic_range_eV": 0.0, "absorption_of_a_small_sphere_in_water_um2_per_um3": {"400 to 700 nm": 14, "700 to 1350 nm": 4.5}, "mean_interband_ε2_from_800_to_2500_nm": 48}, "ground_state": {"method": "r²SCAN", "program": "dft", "energy_above_hull_meV_per_atom": 92, "magnetic_order": "none"}, "notes_on_the_results": {"notes": ["The free electrons' plasma energy is 3.08 eV (3.4 along c, 3.0 perpendicular to the bc plane and 2.8 along b). The plasmon is given for light polarised in the direction in which the crystal conducts best. That polarisation's ε₁ first rises through zero at 0.55 eV, but with an ε₂ of 70 that is too damped to count as a plasmon. The lowest zero that is sharp, or has little loss, is the plasmon at 16.74 eV.", "For light polarised in the direction in which the crystal conducts best, the ε₂ of the transitions between bands is already over 1 at 0.3 eV, the lowest energy that is looked at, so no onset is given. A clear window, in which it stays under 1 just above the plasmon, is looked for only where the plasmon lies under 5 eV.", "At 633 nm, by axis, ε is −9.1 + 23i at 47° from c, −0.67 + 21i at 29° from a and 0.74 + 19i along b. Depending on the polarisation, the reflectance runs from 52 to 64%, a contrast of 12 points.", "The absorption of a small sphere of it in water has no strong, clear peak between 0.5 and 5 eV, but rises to 51 μm² per μm³ by 5 eV. The sphere's plasmon needs ε₁ near −3.5 and a small ε₂.", "From 1.63 eV to 3.49 eV, ε₁ is negative for one polarisation and positive for another, and that is the widest of several such stretches. But to count as hyperbolic it has to be larger in size than ε₂ in both, and no such range is 0.05 eV wide. Within that stretch it comes nearest at 2.25 eV, where ε is −4.8 + 16i at 44° from a and 4.8 + 17i along b."]}, "run_times": {"this_property": ["r²SCAN single point with independent-particle optics (6 atoms, 512 k-points, 256-point k-mesh for the optics, 103 bands, k·p interpolation between the k-points): 2.0 min on 4 vCPUs (Intel Xeon)."]}}